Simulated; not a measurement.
{"formula": "Sc4Pd3Pt", "space_group": "R-3m", "property": "optical response and colour of a metal", "method": {"name": "r²SCAN", "program": "dft", "known_error": "In our tests on 21 metals, its reflectance near 633 nm missed the measured one by 4 percentage points in the median, but by 19 to 28 in copper, TiN and AuAl₂, and in an earlier test by 38 in VN."}, "notes": ["The spectrum is that of independent particles, without local fields or spin–orbit coupling. The free electrons' damping isn't calculated, but taken as 0.1 eV. The transitions between bands are smeared by 0.1 eV, and their lifetimes, which would smooth peaks and dips, are left out.", "A reflectance is a flat surface's at normal incidence, and the colour is that of its mirror reflection in daylight. They and ε are means over polarisations. The film is free-standing and has that mean ε, and the sunlight is AM1.5G. The sphere is far smaller than the wavelength, and a value for a range is a mean over photon energy. The dip is the lowest clear local minimum from 390 to 750 nm, and its place is only rough.", "The lowest plasmon is taken as the first energy at which ε₁ rises through zero with an ε₂ under 2, or under 5 if that zero is sharp. The strongest peak of energy loss can lie far higher. Over 8 eV ε₁ often grazes zero, so the plasmon can be many eV wide, and another zero could have counted. Its energy hasn't been tested against measurement."], "values": {"unscreened_plasma_energy_of_free_electrons_eV": 5.8, "polarisation_of_plasmon_and_onset": "none, as they are those of the mean ε", "lowest_plasmon_eV": 10.84, "interband_onset_eV": null, "reflectance_percent": {"450 nm": 20, "550 nm": 41, "633 nm": 61, "650 nm": 64}, "permittivity_at_633_nm": {"ε1": -5.5, "ε2": 5.7}, "dip_in_reflectance": {"wavelength_nm": 440, "reflectance_percent": 18}, "interband_ε2": {"0.5 eV": 30, "0.75 eV": 15, "1 eV": 13, "1.25 eV": 10, "1.5 eV": 7.8, "2 eV": 5.1, "3 eV": 3.7, "5 eV": 15}, "plasmonic_quality_−ε1/ε2_at_633_nm": 0.98, "colour_CIELAB": {"L*": 72, "a*": 6, "b*": 30, "C*": 30}, "sunlight_absorbed_by_an_opaque_piece_percent": 37, "daylight_through_a_10_nm_film_percent": 58, "width_of_hyperbolic_range_eV": 0.0, "absorption_of_a_small_sphere_in_water_um2_per_um3": {"400 to 700 nm": 32, "700 to 1350 nm": 6.1}, "mean_interband_ε2_from_800_to_2500_nm": 13}, "structure": {"cell": {"a": 4.652, "c": 22.8}, "sites": [["Sc", "6c", 0, 0, 0.1257], ["Sc", "6c", 0, 0, 0.3757], ["Pd", "3a", 0, 0, 0], ["Pd", "6c", 0, 0, 0.251], ["Pt", "3b", 0, 0, 0.5]], "relaxed_in": "r²SCAN", "starting_structure": "a calculated one from the Alexandria database"}, "ground_state": {"method": "r²SCAN", "program": "dft", "energy_above_hull_meV_per_atom": 0, "magnetic_order": "none"}, "notes_on_the_results": {"notes": ["The mean ε₁ first rises through zero at 2.60 eV, but with an ε₂ of 4.2 that is too damped to count as a plasmon. With such a loss a zero counts only if its width is under a fifth of its energy, and this one's width is 0.90 eV. The lowest zero that is sharp, or has little loss, is the plasmon at 10.84 eV.", "Up to 8 eV, the mean ε₂ of the transitions between bands has a local peak of 19 at 4.7 eV. It is already over 1 at 0.3 eV, the lowest energy that is looked at, so no onset is given. A clear window, in which it stays under 1 just above the plasmon, is looked for only where the plasmon lies under 5 eV.", "Between 0.5 and 5 eV, a small sphere of it in water absorbs with its most prominent peak at 2.16 eV, where its cross-section for each volume is 44 μm² per μm³ and ε is −2.8 + 5.2i. The sphere's plasmon needs ε₁ near −3.5 and a small ε₂."]}, "run_times": {"this_property": ["r²SCAN single point with independent-particle optics (8 atoms, 500 k-points, 142 bands, k·p interpolation between the k-points): 1.7 min on 4 vCPUs (AMD EPYC)."]}}